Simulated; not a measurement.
{"formula": "BaHfAs2", "space_group": "R-3m", "property": "band gap", "method": {"name": "HSE06, without phonons or spin–orbit coupling", "program": "dft", "known_error": "In our tests HSE06 closed several narrow gaps, of up to 0.3 eV, and an optical one of 0.75 eV. A zero can also be false where the real crystal has a lower symmetry."}, "structure": {"cell": {"a": 4.061, "c": 22.065}, "sites": [["Ba", "3a", 0, 0, 0], ["Hf", "3b", 0, 0, 0.5], ["As", "6c", 0, 0, 0.2326]], "relaxed_in": "r²SCAN+rVV10", "starting_structure": "a calculated one from the Alexandria database"}, "values": {"band_gap_eV": 0.0}, "ground_state": {"method": "r²SCAN+rVV10", "program": "dft", "energy_above_hull_meV_per_atom": 0, "band_gap_eV": 0.0, "band_gap_with_spin_orbit_eV": 0.0, "magnetic_order": "none"}, "run_times": {"this_property": ["HSE06 single point with band energies (4 atoms, 196 k-points, bands at 1 k-point): 17 s on 16 vCPUs (Intel Xeon)."]}}